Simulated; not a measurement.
{"formula": "Sc6MgRu5", "space_group": "Immm", "property": "relaxed structure and formation energy", "method": {"name": "r²SCAN", "program": "dft", "known_error": "On alloys and other crystals with few anions or none in our tests, it missed measured formation enthalpies by 0.05 eV per atom and volumes by 1.5% on average. Its competing phases and elements may have used any of our builds. Put on one zero, their energies agreed within 0.13 meV per atom in nine of ten, but about one magnetic run in fifty ended in another state."}, "notes": ["A learned potential took the relaxation's first steps, and DFT finished it. No distortion of lower symmetry was looked for, except any that an order of spins or orbitals brings, so the crystal may be unstable against one.", "The hull is built from a list of measured and predicted phases of these elements, in the same method. Most of those were relaxed by a learned potential and then loosely by DFT, which in a few left the potential's cell as it was.", "In our tests the cohesive energies of 22 transition metals missed by 0.4 eV per atom on average, and a compound carries its elements' errors in proportion.", "The states at the Fermi level are averaged over about 0.1 eV.", "A label such as Sc1 counts that element's sites, in the structure's order.", "The formation energy is relative to hcp Sc (ferromagnetic in r²SCAN, unlike the real metal; the moments lower that metal by about 40 meV per Sc atom), hcp Mg and hcp Ru.", "Our list of phases has no other structure of this formula, so none was compared."], "structure": {"cell": {"a": 4.6, "b": 6.529, "c": 13.612}, "sites": [["Sc", "4g", 0, 0.2708, 0], ["Sc", "8l", 0, 0.2389, 0.3257], ["Mg", "2b", 0, 0.5, 0.5], ["Ru", "2c", 0.5, 0.5, 0], ["Ru", "4i", 0, 0, 0.1605], ["Ru", "4j", 0.5, 0, 0.3325]], "relaxed_in": "r²SCAN", "before_relaxation": {"source": "a calculated one from the Alexandria database", "space_group": "Immm", "cell": {"a": 4.61, "b": 6.574, "c": 13.671}, "sites": [["Sc", "4g", 0, 0.2708, 0], ["Sc", "8l", 0, 0.239, 0.3257], ["Mg", "2b", 0, 0.5, 0.5], ["Ru", "2c", 0.5, 0.5, 0], ["Ru", "4i", 0, 0, 0.1602], ["Ru", "4j", 0.5, 0, 0.3326]]}}, "values": {"formation_energy_eV_per_atom": -0.517, "energy_above_hull_meV_per_atom": 11, "cohesive_energy_eV_per_atom": 5.3, "band_gap_eV": 0.0, "states_at_fermi_level_per_eV_per_atom": 0.57, "unenhanced_sommerfeld_coefficient_mJ_per_K2_per_mol_of_atoms": 1.33, "density_g_per_cm3": 6.49, "volume_Å3_per_atom": 17.03, "magnetic_order": "none", "dimensions_of_bonding": 3, "is_polar": false, "nearest_neighbours_Å": {"Sc–Ru": 2.73, "Sc–Mg": 2.9}, "neighbours": {"Sc1": "6 Ru (2 at 2.73, 2 at 2.74 and 2 at 2.81 Å), 2 Mg at 2.90 Å and 6 Sc (1 at 2.99, 4 at 3.31 and 1 at 3.54 Å)", "Sc2": "7 Ru at 2.74 to 2.87 Å, 1 Mg at 2.92 Å and 6 Sc at 3.09 to 3.41 Å", "Mg": "8 Sc (4 at 2.90 and 4 at 2.92 Å) and 6 Ru (4 at 3.17 and 2 at 3.26 Å)", "Ru1": "8 Sc (4 at 2.74 and 4 at 2.84 Å), 4 Ru at 3.24 Å and 2 Mg at 3.26 Å", "Ru2": "8 Sc (2 at 2.74, 2 at 2.81 and 4 at 2.87 Å), 2 Mg at 3.17 Å and 4 Ru (2 at 3.27 and 2 at 3.28 Å)", "Ru3": "8 Sc (2 at 2.73, 2 at 2.75 and 4 at 2.78 Å) and 6 Ru (2 at 3.24, 2 at 3.27 and 2 at 3.28 Å)"}, "lowest_mixture_of_other_formulas": [{"formula": "Sc4MgRu3", "space_group": "P4/mmm", "share_of_atoms": 0.667, "formation_energy_eV_per_atom": -0.512, "structure_is_by_analogy": true}, {"formula": "ScRu", "space_group": "Pm-3m", "share_of_atoms": 0.333, "formation_energy_eV_per_atom": -0.559, "structure_is_from": "the Materials Project"}], "energy_above_that_mixture_meV_per_atom": 11}, "notes_on_the_results": {"notes": ["The relaxed crystal is itself among the listed phases, one from Alexandria.", "No lower state came from starting with parallel or opposed spins."]}, "run_times": {"relaxation_and_ground_state": ["The learned potential PET-MAD, first guess at the structure, which DFT may not use (12 atoms): 9 s on 4 vCPUs (Intel Xeon).", "r²SCAN single point, 8 runs (12 atoms): from 13 s (160 k-points, light settings) to 29 s (160 k-points, spin-polarised, light settings) on 4 vCPUs (AMD EPYC), summing to 2.5 min.", "r²SCAN single point, 5 runs: from 11 s (12 atoms, 480 k-points) to 43 s (24 atoms, 120 k-points, spin-polarised, light settings) on 16 vCPUs (AMD EPYC), summing to 2.1 min.", "r²SCAN relaxation, 2 runs (12 atoms): 12 s (192 k-points, 5 steps) and 18 s (480 k-points, 4 steps) on 16 vCPUs (AMD EPYC).", "r²SCAN single point with band energies (12 atoms, 240 k-points, bands at 193 k-points): 14 s on 16 vCPUs (AMD EPYC).", "Together these used 56 vCPU-minutes."]}}